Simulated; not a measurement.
{"series": "OH, at the dangling bond that H107 leaves in a stack of SiO₂ on relaxed Si₀.₇₅Ge₀.₂₅(001), and in stacks of the same bonding, by the channel's share of Ge", "what_changes": "the channel's share of Ge", "about": "These values are gathered from the members' own records, and the series may have further members that aren't given here. A pair of members is compared in the methods that have both. The methods disagree on it if two put it in opposite orders, each by more than any stated margin, and it's otherwise too close to tell if one is within that margin. Signs are counted likewise. A percentage is null where the mean size is within the margin. Agreement between methods doesn't show that they're right.", "quantities": [{"quantity": "the binding energy against the free atoms or radicals, in eV, with the Fermi level at mid-gap in the material that each member names", "methods_and_checks": [{"for": ["50%: a dangling bond on Ge, backed by two Si and one Ge, with Si₀.₅Ge₀.₅"], "about": "Plane-wave PAW DFT, with waves that fade out about a cutoff of 510 eV and end at 561, the one k-point (¼, ¼, ¼) and 0.01 eV of Gaussian smearing. The meta-GGA r²SCAN and the screened hybrid HSE06 each relaxed all the atoms, at a fixed lattice. The learned potential PET-MAD proposed the forms. Each defect is in its lowest held charge, and a group such as OH is whole unless a note says otherwise. A layer's band edges are calculated apart, in the same functional on a k-mesh, and lined up by the potential at its inner atoms. They are the bulk material's, and lack a thin layer's confinement, though a monolayer's are those of the lone sheet. A crystal's have r²SCAN's shift from spin–orbit coupling, which nothing else has, and a glass's lie in the tails of its bands. Against 10 measured activation energies of H₂'s reaction with dangling bonds and of the H's loss, with zero-point terms, HSE06 was 0.35 eV off on average (16% of their size). That missed our marks, but beat predicting no change between like cases. The others' mean misses were: HISS 0.36 eV (17%), r²SCAN 0.39 eV (18%). At the Si and Ge of a channel, its barriers counted from H₂ in the gas were on average 0.33 eV too low (21%), and its energies to free an H atom 0.48 eV too high (18%). Some of the measured barriers count from H₂ dissolved in the oxide, which could move that first error by 0.1 eV (6%) either way. Those are all in Si, SiGe, SiC or SiO₂, and no other material's, passivant's or step's energy was checked. r²SCAN's anharmonic X–H stretches were on average 2.6% from 12 measured ones, some of them on free surfaces. That failed our check, as it did no better between like cases than predicting no change. Against 10 measured levels of dangling bonds at Si and SiC under SiO₂, HSE06 was 0.58 eV off on average (28% of the gap). That failed our check, as it did no better between like cases than predicting no change. On Si its +1/0 levels were on average 0.31 eV too low (28%), and its 0/−1 levels 0.13 eV too high (12%). On SiC those of a C adatom over a second-layer C, which may not be the measured centre, were 2.01 eV too high (62%). Against 46 measured levels of main-group defects in bulk crystals, placed in the middle of such stacks' channels, HSE06 gave a value for 43, and was 0.13 eV off on average (7% of the gap). That missed our marks, but beat predicting no change between like cases. Against 24 measured levels of transition metals placed likewise, HSE06 was 0.18 eV off on average (13% of the gap). That passed our check. Against 9 measured levels in insulators, which are less surely assigned, HSE06 gave a value for 7, and was 0.54 eV off on average (8% of the insulator's calculated gap), mostly too low. That missed our marks, but beat predicting no change between like cases. Against 36 measured valence offsets at insulators, HSE06 was 0.73 eV off on average (36% of their size), mostly too low. That missed our marks, but beat predicting no change between like cases. HSE06's isotropic hyperfine couplings were a median of 22% from 9 measured ones. That missed our marks, but beat predicting no change between like cases. For SiO₂ on relaxed Si₀.₅Ge₀.₅(001), the HSE06 barrier for electrons from Si₀.₅Ge₀.₅ into amorphous SiO₂, as a mean over its interfaces, is 0.82 eV (27%) under one laboratory's measurement. "}, {"for": ["75%: a dangling bond on Ge, backed by two Si and one Ge, with Si₀.₂₅Ge₀.₇₅"], "about": "Plane-wave PAW DFT, with waves that fade out about a cutoff of 510 eV and end at 561, the one k-point (¼, ¼, ¼) and 0.01 eV of Gaussian smearing. The meta-GGA r²SCAN and the screened hybrid HSE06 each relaxed all the atoms, at a fixed lattice. The learned potential PET-MAD proposed the forms. Each defect is in its lowest held charge, and a group such as OH is whole unless a note says otherwise. A layer's band edges are calculated apart, in the same functional on a k-mesh, and lined up by the potential at its inner atoms. They are the bulk material's, and lack a thin layer's confinement, though a monolayer's are those of the lone sheet. A crystal's have r²SCAN's shift from spin–orbit coupling, which nothing else has, and a glass's lie in the tails of its bands. Against 10 measured activation energies of H₂'s reaction with dangling bonds and of the H's loss, with zero-point terms, HSE06 was 0.35 eV off on average (16% of their size). That missed our marks, but beat predicting no change between like cases. The others' mean misses were: HISS 0.36 eV (17%), r²SCAN 0.39 eV (18%). At the Si and Ge of a channel, its barriers counted from H₂ in the gas were on average 0.33 eV too low (21%), and its energies to free an H atom 0.48 eV too high (18%). Some of the measured barriers count from H₂ dissolved in the oxide, which could move that first error by 0.1 eV (6%) either way. Those are all in Si, SiGe, SiC or SiO₂, and no other material's, passivant's or step's energy was checked. r²SCAN's anharmonic X–H stretches were on average 2.6% from 12 measured ones, some of them on free surfaces. That failed our check, as it did no better between like cases than predicting no change. Against 10 measured levels of dangling bonds at Si and SiC under SiO₂, HSE06 was 0.58 eV off on average (28% of the gap). That failed our check, as it did no better between like cases than predicting no change. On Si its +1/0 levels were on average 0.31 eV too low (28%), and its 0/−1 levels 0.13 eV too high (12%). On SiC those of a C adatom over a second-layer C, which may not be the measured centre, were 2.01 eV too high (62%). Against 46 measured levels of main-group defects in bulk crystals, placed in the middle of such stacks' channels, HSE06 gave a value for 43, and was 0.13 eV off on average (7% of the gap). That missed our marks, but beat predicting no change between like cases. Against 24 measured levels of transition metals placed likewise, HSE06 was 0.18 eV off on average (13% of the gap). That passed our check. Against 9 measured levels in insulators, which are less surely assigned, HSE06 gave a value for 7, and was 0.54 eV off on average (8% of the insulator's calculated gap), mostly too low. That missed our marks, but beat predicting no change between like cases. Against 36 measured valence offsets at insulators, HSE06 was 0.73 eV off on average (36% of their size), mostly too low. That missed our marks, but beat predicting no change between like cases. HSE06's isotropic hyperfine couplings were a median of 22% from 9 measured ones. That missed our marks, but beat predicting no change between like cases. For SiO₂ on relaxed Si₀.₂₅Ge₀.₇₅(001), the HSE06 barrier for electrons from Si₀.₂₅Ge₀.₇₅ into amorphous SiO₂, as a mean over its interfaces, is 0.81 eV (26%) under one laboratory's measurement. On SiO₂ on relaxed Si₀.₂₅Ge₀.₇₅(001): The alloy's order has two planes of pure Ge and two of half Ge in turn, which a trend with depth will follow."}], "members": [{"member": "50%: a dangling bond on Ge, backed by two Si and one Ge, with Si₀.₅Ge₀.₅", "note": "The stack was built round an H atom at this site, so a larger passivant may have less room than one that was there as the insulator grew.", "HSE06": 3.41, "HISS": 3.49, "r²SCAN": 3.54}, {"member": "75%: a dangling bond on Ge, backed by two Si and one Ge, with Si₀.₂₅Ge₀.₇₅", "note": "The stack was built round an H atom at this site, so a larger passivant may have less room than one that was there as the insulator grew.", "HSE06": 3.48, "HISS": 3.57, "r²SCAN": 3.61}], "agreement": {"margin": 0.05, "all methods": {"on_each_member's_sign": {"agree": 2, "disagree": 0}, "on_each_pair's_order": {"agree": 1, "disagree": 0}}, "HISS against HSE06": {"on_each_member's_sign": {"agree": 2, "disagree": 0}, "on_each_pair's_order": {"agree": 1, "disagree": 0}, "mean_difference": 0.085, "mean_absolute_difference_as_percent_of_the_mean_size": 2.5, "mean_absolute_difference_in_changes_between_members_as_percent_of_their_mean_size": 14.3}, "r²SCAN against HSE06": {"on_each_member's_sign": {"agree": 2, "disagree": 0}, "on_each_pair's_order": {"agree": 1, "disagree": 0}, "mean_difference": 0.13, "mean_absolute_difference_as_percent_of_the_mean_size": 3.8, "mean_absolute_difference_in_changes_between_members_as_percent_of_their_mean_size": 0.0}}}, {"quantity": "the energy that passivation takes up, in eV, with atoms exchanged with their elements and the Fermi level at mid-gap in the material that each member names", "methods_and_checks": [{"for": ["50%: a dangling bond on Ge, backed by two Si and one Ge, with Si₀.₅Ge₀.₅"], "about": "Plane-wave PAW DFT, with waves that fade out about a cutoff of 510 eV and end at 561, the one k-point (¼, ¼, ¼) and 0.01 eV of Gaussian smearing. The meta-GGA r²SCAN and the screened hybrid HSE06 each relaxed all the atoms, at a fixed lattice. The learned potential PET-MAD proposed the forms. Each defect is in its lowest held charge, and a group such as OH is whole unless a note says otherwise. A layer's band edges are calculated apart, in the same functional on a k-mesh, and lined up by the potential at its inner atoms. They are the bulk material's, and lack a thin layer's confinement, though a monolayer's are those of the lone sheet. A crystal's have r²SCAN's shift from spin–orbit coupling, which nothing else has, and a glass's lie in the tails of its bands. Against 10 measured activation energies of H₂'s reaction with dangling bonds and of the H's loss, with zero-point terms, HSE06 was 0.35 eV off on average (16% of their size). That missed our marks, but beat predicting no change between like cases. The others' mean misses were: HISS 0.36 eV (17%), r²SCAN 0.39 eV (18%). At the Si and Ge of a channel, its barriers counted from H₂ in the gas were on average 0.33 eV too low (21%), and its energies to free an H atom 0.48 eV too high (18%). Some of the measured barriers count from H₂ dissolved in the oxide, which could move that first error by 0.1 eV (6%) either way. Those are all in Si, SiGe, SiC or SiO₂, and no other material's, passivant's or step's energy was checked. r²SCAN's anharmonic X–H stretches were on average 2.6% from 12 measured ones, some of them on free surfaces. That failed our check, as it did no better between like cases than predicting no change. Against 10 measured levels of dangling bonds at Si and SiC under SiO₂, HSE06 was 0.58 eV off on average (28% of the gap). That failed our check, as it did no better between like cases than predicting no change. On Si its +1/0 levels were on average 0.31 eV too low (28%), and its 0/−1 levels 0.13 eV too high (12%). On SiC those of a C adatom over a second-layer C, which may not be the measured centre, were 2.01 eV too high (62%). Against 46 measured levels of main-group defects in bulk crystals, placed in the middle of such stacks' channels, HSE06 gave a value for 43, and was 0.13 eV off on average (7% of the gap). That missed our marks, but beat predicting no change between like cases. Against 24 measured levels of transition metals placed likewise, HSE06 was 0.18 eV off on average (13% of the gap). That passed our check. Against 9 measured levels in insulators, which are less surely assigned, HSE06 gave a value for 7, and was 0.54 eV off on average (8% of the insulator's calculated gap), mostly too low. That missed our marks, but beat predicting no change between like cases. Against 36 measured valence offsets at insulators, HSE06 was 0.73 eV off on average (36% of their size), mostly too low. That missed our marks, but beat predicting no change between like cases. HSE06's isotropic hyperfine couplings were a median of 22% from 9 measured ones. That missed our marks, but beat predicting no change between like cases. For SiO₂ on relaxed Si₀.₅Ge₀.₅(001), the HSE06 barrier for electrons from Si₀.₅Ge₀.₅ into amorphous SiO₂, as a mean over its interfaces, is 0.82 eV (27%) under one laboratory's measurement. "}, {"for": ["75%: a dangling bond on Ge, backed by two Si and one Ge, with Si₀.₂₅Ge₀.₇₅"], "about": "Plane-wave PAW DFT, with waves that fade out about a cutoff of 510 eV and end at 561, the one k-point (¼, ¼, ¼) and 0.01 eV of Gaussian smearing. The meta-GGA r²SCAN and the screened hybrid HSE06 each relaxed all the atoms, at a fixed lattice. The learned potential PET-MAD proposed the forms. Each defect is in its lowest held charge, and a group such as OH is whole unless a note says otherwise. A layer's band edges are calculated apart, in the same functional on a k-mesh, and lined up by the potential at its inner atoms. They are the bulk material's, and lack a thin layer's confinement, though a monolayer's are those of the lone sheet. A crystal's have r²SCAN's shift from spin–orbit coupling, which nothing else has, and a glass's lie in the tails of its bands. Against 10 measured activation energies of H₂'s reaction with dangling bonds and of the H's loss, with zero-point terms, HSE06 was 0.35 eV off on average (16% of their size). That missed our marks, but beat predicting no change between like cases. The others' mean misses were: HISS 0.36 eV (17%), r²SCAN 0.39 eV (18%). At the Si and Ge of a channel, its barriers counted from H₂ in the gas were on average 0.33 eV too low (21%), and its energies to free an H atom 0.48 eV too high (18%). Some of the measured barriers count from H₂ dissolved in the oxide, which could move that first error by 0.1 eV (6%) either way. Those are all in Si, SiGe, SiC or SiO₂, and no other material's, passivant's or step's energy was checked. r²SCAN's anharmonic X–H stretches were on average 2.6% from 12 measured ones, some of them on free surfaces. That failed our check, as it did no better between like cases than predicting no change. Against 10 measured levels of dangling bonds at Si and SiC under SiO₂, HSE06 was 0.58 eV off on average (28% of the gap). That failed our check, as it did no better between like cases than predicting no change. On Si its +1/0 levels were on average 0.31 eV too low (28%), and its 0/−1 levels 0.13 eV too high (12%). On SiC those of a C adatom over a second-layer C, which may not be the measured centre, were 2.01 eV too high (62%). Against 46 measured levels of main-group defects in bulk crystals, placed in the middle of such stacks' channels, HSE06 gave a value for 43, and was 0.13 eV off on average (7% of the gap). That missed our marks, but beat predicting no change between like cases. Against 24 measured levels of transition metals placed likewise, HSE06 was 0.18 eV off on average (13% of the gap). That passed our check. Against 9 measured levels in insulators, which are less surely assigned, HSE06 gave a value for 7, and was 0.54 eV off on average (8% of the insulator's calculated gap), mostly too low. That missed our marks, but beat predicting no change between like cases. Against 36 measured valence offsets at insulators, HSE06 was 0.73 eV off on average (36% of their size), mostly too low. That missed our marks, but beat predicting no change between like cases. HSE06's isotropic hyperfine couplings were a median of 22% from 9 measured ones. That missed our marks, but beat predicting no change between like cases. For SiO₂ on relaxed Si₀.₂₅Ge₀.₇₅(001), the HSE06 barrier for electrons from Si₀.₂₅Ge₀.₇₅ into amorphous SiO₂, as a mean over its interfaces, is 0.81 eV (26%) under one laboratory's measurement. On SiO₂ on relaxed Si₀.₂₅Ge₀.₇₅(001): The alloy's order has two planes of pure Ge and two of half Ge in turn, which a trend with depth will follow."}], "members": [{"member": "50%: a dangling bond on Ge, backed by two Si and one Ge, with Si₀.₅Ge₀.₅", "note": "The stack was built round an H atom at this site, so a larger passivant may have less room than one that was there as the insulator grew.", "HSE06": -3.02, "HISS": -3.27, "r²SCAN": -3.09}, {"member": "75%: a dangling bond on Ge, backed by two Si and one Ge, with Si₀.₂₅Ge₀.₇₅", "note": "The stack was built round an H atom at this site, so a larger passivant may have less room than one that was there as the insulator grew.", "HSE06": -3.09, "HISS": -3.34, "r²SCAN": -3.16}], "agreement": {"margin": 0.05, "all methods": {"on_each_member's_sign": {"agree": 2, "disagree": 0}, "on_each_pair's_order": {"agree": 1, "disagree": 0}}, "HISS against HSE06": {"on_each_member's_sign": {"agree": 2, "disagree": 0}, "on_each_pair's_order": {"agree": 1, "disagree": 0}, "mean_difference": -0.25, "mean_absolute_difference_as_percent_of_the_mean_size": 8.2, "mean_absolute_difference_in_changes_between_members_as_percent_of_their_mean_size": 0.0}, "r²SCAN against HSE06": {"on_each_member's_sign": {"agree": 2, "disagree": 0}, "on_each_pair's_order": {"agree": 1, "disagree": 0}, "mean_difference": -0.07, "mean_absolute_difference_as_percent_of_the_mean_size": 2.3, "mean_absolute_difference_in_changes_between_members_as_percent_of_their_mean_size": 0.0}}}]}